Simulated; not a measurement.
{"formula": "BaAl2Te2Se2", "space_group": "Cccm", "property": "Seebeck coefficient against doping and temperature", "of": {"carriers": "electrons"}, "method": {"name": "Boltzmann equation at a constant relaxation time, on r²SCAN's bands with spin–orbit coupling and without rVV10", "program": "The DFT code and BoltzTraP2 26.3.1", "known_error": "In our only tests with gaps over 1 eV in r²SCAN, on three oxides and TiCoSb, whose gaps reach 2.2 eV, it fell short of all 14 measured coefficients, typically by a third. Our checks add no k-points between the lines that a note describes, so a value can occasionally be off by several times what they show, above all where many bands cross near an edge, as in a supercell."}, "notes": ["Each mass is that of one parabolic band with as many electrons and the same conductivity or Seebeck coefficient.", "The values without an axis are for grains of all orientations side by side.", "While one sign of carrier conducts, the coefficient depends on how the relaxation time changes with energy, and not on its length. The second set of values has scattering in proportion to the density of states, which in doped crystals missed measurements by more, nearly always falling short, and sometimes had the wrong sign.", "Doping only moves the Fermi level in the static crystal's bands, which is crude at 10²¹ per cm³. Phonon drag and polarons are left out, and whether the crystal can be so doped or so heated isn't calculated.", "The remaining notes are on the crystal's structure and ground state.", "The gap in r²SCAN+rVV10 is typically 20 to 30% too narrow, by our tests."], "structure": {"cell": {"a": 6.497, "b": 11.754, "c": 11.789}, "sites": [["Ba", "4a", 0, 0, 0.25], ["Al", "8l", 0.0164, 0.2536, 0], ["Te", "8l", 0.2481, 0.9182, 0], ["Se", "8k", 0.25, 0.25, 0.1581]], "relaxed_in": "r²SCAN+rVV10", "starting_structure": "a calculated one, made by putting other elements into a structure from the Materials Project or the Crystallography Open Database and relaxing it with the learned potential PET-OMat"}, "values": {"net_doping_per_cm3": [1e+18, 1e+19, 1e+20, 1e+21], "seebeck_coefficient_microvolt_per_K": {"300 K": [-389, -200, -63, -39], "600 K": [-484, -290, -126, -69], "900 K": [-557, -361, -188, -92]}, "seebeck_coefficient_with_scattering_by_density_of_states_microvolt_per_K": {"300 K": [-341, -155, -30, -5], "600 K": [-425, -231, -61, 8], "900 K": [-477, -281, -98, 5]}, "seebeck_coefficient_by_axis_microvolt_per_K": {"a": {"300 K": [-388, -198, -60, -34], "600 K": [-480, -286, -120, -73], "900 K": [-551, -355, -182, -101]}, "b": {"300 K": [-391, -202, -67, -43], "600 K": [-491, -297, -136, -73], "900 K": [-568, -372, -200, -94]}, "c": {"300 K": [-387, -198, -60, -33], "600 K": [-479, -284, -117, -52], "900 K": [-544, -348, -171, -72]}}, "conductivity_over_relaxation_time_1e18_per_ohm_m_s": {"300 K": [0.062, 0.61, 5.4, 29], "600 K": [0.057, 0.56, 5.0, 28], "900 K": [0.049, 0.48, 4.3, 26]}, "conductivity_over_relaxation_time_by_axis_1e18_per_ohm_m_s": {"a": {"300 K": [0.062, 0.61, 5.3, 24], "600 K": [0.056, 0.55, 4.7, 24], "900 K": [0.047, 0.46, 4.0, 24]}, "b": {"300 K": [0.078, 0.77, 7.1, 46], "600 K": [0.073, 0.72, 6.7, 44], "900 K": [0.065, 0.65, 6.0, 41]}, "c": {"300 K": [0.047, 0.46, 3.9, 16], "600 K": [0.042, 0.41, 3.5, 15], "900 K": [0.034, 0.34, 2.9, 14]}}, "fermi_level_above_the_conduction_band_bottom_eV": {"300 K": [-0.05, 0.02, 0.16, 0.43], "600 K": [-0.16, -0.04, 0.14, 0.42], "900 K": [-0.3, -0.12, 0.09, 0.4]}, "conductivity_mass_in_electron_masses": {"300 K": [0.45, 0.46, 0.52, 0.99], "600 K": [0.5, 0.5, 0.57, 1.0], "900 K": [0.58, 0.58, 0.65, 1.1]}, "seebeck_mass_in_electron_masses": {"300 K": [0.44, 0.44, 0.46, 1.3], "600 K": [0.47, 0.47, 0.52, 1.2], "900 K": [0.55, 0.55, 0.62, 1.1]}, "highest_power_factor_over_relaxation_time_1e10_W_per_m_K2_s": {"300 K": 4.3, "600 K": 13, "900 K": 23}, "doping_at_that_power_factor_per_cm3": {"300 K": 1e+21, "600 K": 1e+21, "900 K": 8e+20}, "seebeck_coefficient_at_that_power_factor_microvolt_per_K": {"300 K": -39, "600 K": -70, "900 K": -99}, "with_a_coefficient_of_at_least_100_microvolt_per_K": {"highest_power_factor_over_relaxation_time_1e10_W_per_m_K2_s": {"300 K": 2.7, "600 K": 8.5, "900 K": 23}, "doping_at_that_power_factor_per_cm3": {"300 K": 2e+19, "600 K": 2e+20, "900 K": 8e+20}, "seebeck_coefficient_at_that_power_factor_microvolt_per_K": {"300 K": -137, "600 K": -101, "900 K": -101}}, "gap_of_these_bands_eV": 2.41}, "ground_state": {"method": "r²SCAN+rVV10", "program": "dft", "energy_above_hull_meV_per_atom": 25, "magnetic_order": "none"}, "notes_on_the_results": {"notes": ["The bands have a gap of 2.41 eV, against a gap of 2.51 eV without spin–orbit coupling.", "Within 0.3 eV of their bottom, the conduction bands have minima at the zone-boundary point k = (0, 1, 0) (one valley). Here k is in the reciprocal axes of the conventional cell. Valleys with a barrier of under 15 meV between them count as one. Where two bands cross, the interpolation can make the crossing look like a valley.", "The sums count the calculated bands' states within 1.2 eV of the band edges, with BoltzTraP2's limit on the Fermi function's argument (fd._FD_XMAX) set to 60. For the second set, our script finds the mean squared velocity at each energy in bins of 0.005 meV, on up to eight randomly shifted k-meshes.", "BoltzTraP2 interpolated the bands from 306 k-points that symmetry leaves distinct, and misses further points near the edges by about 1 meV. The crystal's lattice planes lie up to 11.8 Å apart, so each k-point near a band edge was put on a line of 12 across the zone, at right angles to those planes. As a check, the sums were repeated with lines of half as many, and with a Fourier series that is smoother from one line to the next, each time with other random shifts. That changes the given tables of Seebeck coefficients and conductivities by 4% or less, with a coefficient's size taken as at least 86 μV/K and at most 500.", "The highest power factor is sought among the dopings of 10¹⁷ to 10²¹ per cm³ that give the coefficient the carriers' own sign, and leave the Fermi level within 0.5 eV of the gap. At 300, 600 and 900 K its coefficient is under 100 μV/K in size, so the carriers' own conduction of heat would leave a poor thermoelectric."]}, "run_times": {"this_property": ["r²SCAN single point, 2 runs (14 atoms): 10 s (24 k-points) and 18 s (108 k-points) on 4 vCPUs (AMD EPYC).", "r²SCAN single point with band energies (14 atoms, 24 k-points, bands at 51 k-points): 14 s on 16 vCPUs (AMD EPYC).", "r²SCAN single point with band energies, 2 runs (14 atoms, 24 k-points): 13 s (bands at 8 k-points) and 17 s (bands at 17 k-points) on 4 vCPUs (AMD EPYC).", "r²SCAN+SOC single point with band energies, 3 runs (14 atoms, 24 k-points): from 34 s (bands at 26 k-points) to 97 s (bands at 83 k-points) on 16 vCPUs (Intel Xeon), summing to 3.6 min.", "r²SCAN+SOC single point with band energies (14 atoms, 24 k-points, bands at 144 k-points): 3.8 min on 16 vCPUs (Intel Xeon).", "BoltzTraP2, band interpolation and Boltzmann transport, 3 runs (14 atoms, 12 bands): from 15 s to 19 s (both of those: 306 irreducible k-points) on 4 vCPUs (Intel Xeon), summing to 52 s.", "BoltzTraP2, band interpolation and search for valleys (14 atoms, 12 bands, 168 irreducible k-points): 3 s on 4 vCPUs (Intel Xeon).", "Together these used 2.1 vCPU-hours."]}}